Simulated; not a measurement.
{"formula": "HoRh2Si2", "space_group": "I4/mmm", "property": "plasma frequency and Fermi velocity", "method": {"name": "r²SCAN", "program": "Our DFT code and BoltzTraP2 26.3.1", "known_error": "In our tests on 28 metals, its plasma frequencies missed the measured ones by 13% in the median and were mostly too high, most of all in the magnets Fe and FeSn, at 1.7 and 2.6 times the measured."}, "notes": ["BoltzTraP2 interpolated the bands from 264 irreducible k-points. The sums over the Fermi surface are at 300 K, without spin–orbit coupling. The plasma frequency is Drude's, unscreened. All electrons are taken to have one mean free path λ, which isn't calculated. Correlations that make electrons heavier are left out.", "The remaining notes are on the crystal's structure and ground state.", "Ho is calculated as trivalent, with its 4f electrons held in the core, so their moment and levels are left out. Its PAW file is pslibrary's, regenerated with an added f projector that was set by agreement with VASP."], "structure": {"cell": {"a": 4.028, "c": 9.914}, "sites": [["Ho", "2a", 0, 0, 0], ["Rh", "4d", 0, 0.5, 0.25], ["Si", "4e", 0, 0, 0.3782]], "relaxed_in": "r²SCAN", "starting_structure": "a measured one from the Crystallography Open Database"}, "values": {"plasma_frequency_eV": 4.4, "rms_fermi_velocity_1e5_m_per_s": 5.33, "resistivity_times_mean_free_path_1e-16_ohm_m2": 15.2, "lowest_plasma_frequency_eV": 3.82, "highest_plasma_frequency_eV": 5.38, "resistivity_times_mean_free_path_along_best_axis_1e-16_ohm_m2": 10.8, "resistivity_times_mean_free_path_along_worst_axis_1e-16_ohm_m2": 19.0}, "ground_state": {"method": "r²SCAN", "program": "our DFT code", "energy_above_hull_meV_per_atom": 0, "magnetic_order_without_4f_moments": "none"}, "notes_on_the_results": {"notes": ["The plasma frequency is 3.82 eV in the ab plane and 5.38 along c, with a root mean square of 4.40. On their own k-mesh, these sums have 0.42 states per eV and atom at the Fermi level.", "The resistivity times λ is 19.0 × 10⁻¹⁶ Ω m² in the ab plane and 10.8 along c, with a harmonic mean of 15.2."]}, "run_times": {"this_property": ["Our DFT code, r²SCAN single point with band energies, 3 runs (5 atoms, 576 k-points): from 10 s (bands at 89 k-points) to 19 s (bands at 320 k-points) on 4 vCPUs (AMD EPYC), summing to 43 s.", "BoltzTraP2, band interpolation and Boltzmann transport, 2 runs (5 atoms, 3 bands): 6 s (89 irreducible k-points) and 6 s (264 irreducible k-points) on 4 vCPUs (AMD EPYC).", "Together these used 3.7 vCPU-minutes."]}}